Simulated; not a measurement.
{"formula": "TlPbI3", "space_group": "Cmcm", "property": "the gap and the moments in HISS, a hybrid with two range separations", "method": {"name": "a middle-range hybrid, starting from the crystal as relaxed in r²SCAN+rVV10", "program": "dft", "run_in": "HISS", "in_general": "HISS has exact exchange only at middle range (Lucero et al., 2012). Spin–orbit coupling and zero-point motion are left out. Allowing for those, in our tests it usually beat HSE06 in main-group semiconductors above 1.5 eV (tetrahedral ones mostly within 0.3), copper and silver halides, and wide-gap ionic crystals, though there it stays too narrow. Narrower gaps were too wide, and transition-metal oxides' by up to 3 eV. The DFT code gives the levels and the moments, and our own scripts find the band edges among them.", "caveats": ["Spin–orbit coupling, which is left out, may narrow this gap. In our tests on 186 insulators with lead, pooled over methods from PBE and r²SCAN to hybrids and G₀W₀, it took 0.3 eV off the gap in the median, and up to 1.4.", "The authors of HISS fitted its three parameters partly to the band gaps of a small set of solids, and this crystal may have been among them."]}, "notes": ["The DFT code calculated the crystal as relaxed in r²SCAN+rVV10, with no atom moved, in HISS, which has exact exchange only at middle range, on PBE: at most 36%, where two electrons are 0.8 Å apart, and none where they meet or are far apart."], "structure": {"cell": {"a": 4.617, "b": 14.915, "c": 11.796}, "sites": [["Tl", "4c", 0, 0.2473, 0.25], ["Pb", "4a", 0, 0, 0], ["I", "4c", 0, 0.919, 0.25], ["I", "8f", 0, 0.356, 0.5583]], "relaxed_in": "r²SCAN+rVV10", "starting_structure": "a measured one from the Crystallography Open Database"}, "values": {"band_gap_by_HISS_in_eV": 2.95, "excess_of_the_least_direct_gap_over_the_band_gap_by_HISS_in_eV": 0.06}, "notes_on_the_results": {"notes": ["Band gap (HISS): 2.95 eV, indirect, from a point near k = (0.21, 0, 0) to the zone-boundary point k = (0, 1, 0). The least direct gap is 3.01 eV, at the zone-boundary point k = (0, 1, 0). Spin–orbit coupling, which is left out, may narrow this gap. In our tests on 186 insulators with lead, pooled over methods from PBE and r²SCAN to hybrids and G₀W₀, it took 0.3 eV off the gap in the median, and up to 1.4. r²SCAN+rVV10's own gap is 2.44 eV, and direct. Here k is in the reciprocal axes of the conventional cell."]}, "run_times": {"this_calculation": ["HISS single point with band energies (10 atoms, 24 k-points, bands at 5 k-points): 3.0 min on 16 vCPUs (AMD EPYC)."]}}